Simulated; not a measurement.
{"formula": "KLaP4O12", "space_group": "P2_1", "property": "Bader charges", "method": {"name": "r²SCAN, with Bader's analysis of the density", "program": "our DFT code", "known_error": "In our tests on over 100 crystals, our DFT code's and VASP's mean charges of an element differed by 0.01 e in the median, and by about 0.3 e at most, in perchlorates, where our DFT code's match a calculation with all the electrons."}, "notes": ["Sites are numbered by element in the order of the structure's list, and are given only where an element's atoms differ by 0.05 e or more.", "A Bader charge is not an oxidation state: in a salt it's usually smaller, and in an alloy it also counts how the atoms share the space.", "Our own script averages the atoms' charges, and gives any maximum of the density on a bond between two like atoms of a non-metal or metalloid to those atoms.", "The remaining notes are on the crystal's structure and ground state.", "The gap in r²SCAN is typically 20 to 30% too narrow, by our tests."], "structure": {"cell": {"a": 7.335, "b": 8.585, "c": 8.104, "beta": 92.06}, "sites": [["K", "2a", 0.2298, 0.0104, 0.2798], ["La", "2a", 0.2661, 0.693, 0.758], ["P", "2a", 0.0674, 0.0705, 0.899], ["P", "2a", 0.1236, 0.4397, 0.3954], ["P", "2a", 0.3969, 0.2686, 0.8922], ["P", "2a", 0.4979, 0.0457, 0.6195], ["O", "2a", 0.0413, 0.2869, 0.3491], ["O", "2a", 0.0468, 0.5727, 0.2724], ["O", "2a", 0.0582, 0.6045, 0.9649], ["O", "2a", 0.1091, 0.4982, 0.5672], ["O", "2a", 0.1855, 0.9311, 0.9248], ["O", "2a", 0.1873, 0.2224, 0.8641], ["O", "2a", 0.3326, 0.4323, 0.3467], ["O", "2a", 0.3299, 0.9481, 0.6113], ["O", "2a", 0.4186, 0.4266, 0.8206], ["O", "2a", 0.4556, 0.2387, 0.0676], ["O", "2a", 0.4708, 0.6475, 0.5258], ["O", "2a", 0.491, 0.6456, 0.2144]], "relaxed_in": "r²SCAN", "starting_structure": "a calculated one from the Materials Project"}, "values": {"mean_charges_e": {"K": 0.9, "La": 2.38, "P": 3.88, "O": -1.57}, "charges_of_unlike_sites_e": {"O1": -1.54, "O2": -1.61, "O3": -1.55, "O4": -1.54, "O5": -1.54, "O6": -1.61, "O7": -1.61, "O8": -1.55, "O9": -1.55, "O10": -1.54, "O11": -1.55, "O12": -1.61}, "mean_basin_volumes_Å3": {"K": 20.2, "La": 18.0, "P": 2.9, "O": 16.8}}, "ground_state": {"method": "r²SCAN", "program": "our DFT code", "energy_above_hull_meV_per_atom": 0, "magnetic_order": "none"}, "run_times": {"this_property": ["Our DFT code, r²SCAN single point with Bader charges (36 atoms, 90 k-points): 41 s on 16 vCPUs (AMD EPYC)."]}}